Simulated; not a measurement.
{"formula": "SrCuAs", "space_group": "P6_3/mmc", "property": "point defect", "of": {"defect": "As vacancy"}, "method": {"name": "r²SCAN supercell at one k-point, searched from several starting structures in PBEsol, corrected for its size, and set against HSE06's band edges", "program": "VASP 6.6.1, with our DFT code for the band edges and the permittivity, and pydefect 0.10.1 for the correction", "known_error": "Seven anion vacancies' levels were 0.6 eV from measured ones on average; formation energies were 0.5 eV off for Schottky and Frenkel pairs, nearly all in halides, and a like calculation of neutral oxygen vacancies was 0.8 eV off."}, "notes": ["Charges from +3 to +1 were calculated, in a supercell of 48 atoms whose images lie 11.2 Å apart. There, at one mean-value k-point, away from Γ, VASP relaxed seven defect structures with PBEsol, and then, with r²SCAN, the best at each charge that the defect held. A relaxation stops, often at its first step in the second functional, once it is predicted to gain under 4 meV more in the first or 8 meV in the second, and that gain is counted. One that runs out of steps may have up to 50 meV left. The size correction (after Kumagai and Oba) uses a static permittivity of 16.5 to 19.2 by axis."], "caution": "Some of these results are doubtful; see the notes after them.", "values": {"host_band_gap_eV": 0.54, "stable_charges": [1, 0], "further_charges_may_be_stable": true, "transition_levels": [{"charges": "+1/0", "above_valence_band_eV": 0.51, "below_conduction_band_eV": 0.03, "kind": "shallow donor"}], "formation_energy_with_fermi_level_at_valence_band_top_eV": {"+2": 2.99, "+1": 2.22, "0": 2.73}, "formation_energy_with_fermi_level_in_mid_gap_eV": 2.49, "growth_for_these_energies": {"favours_the_defect": "most", "chemical_potentials_from_elements_at_0_K_eV": {"As": -1.76}, "in_equilibrium_with": ["elemental Cu", "solid Sr₃As₂ (structure by analogy)"]}, "opposite_growth": {"chemical_potentials_from_elements_at_0_K_eV": {"As": -0.1}, "in_equilibrium_with": ["solid SrAs₃ from the Materials Project", "solid SrCu₂As₂ (structure by analogy)"], "adds_to_formation_energy_eV": 1.66}}, "structure": {"cell": {"a": 4.248, "c": 8.566}, "sites": [["Sr", "2a", 0, 0, 0], ["Cu", "2c", "1/3", "2/3", 0.25], ["As", "2d", "1/3", "2/3", 0.75]], "relaxed_in": "r²SCAN", "starting_structure": "a calculated one from the Materials Project"}, "ground_state": {"method": "r²SCAN", "program": "our DFT code", "energy_above_hull_meV_per_atom": 0, "magnetic_order": "none"}, "notes_on_the_results": {"notes": ["Aligned by the mean electrostatic potential, HSE06's valence-band top lies 0.31 eV below r²SCAN's, and its conduction-band bottom 0.13 eV above r²SCAN's, whose gap is 0.10 eV with the supercell's settings. Unless it is said below, a deep level stays put while those edges move, so its depth changes by that edge's shift.", "The level (+1/0) is shallow: no supercell had that charge, and a hydrogen-like model with a calculated band mass of 0.68 free-electron masses binds it by roughly 0.028 eV.", "At a charge of +1, its 3 nearest Cu (at first 2.45 Å away) move about 0.2 Å outwards.", "No run was made at a charge of 0, so a deeper state there isn't ruled out. No run was made at a negative charge, since the search stops where PBEsol shows no level of the defect's own for more electrons, so such a state isn't ruled out.", "With the Fermi level at the valence-band top, the formation energy is 4.07 eV at a charge of +3. By these runs that charge is never stable, and in a larger cell the defect may not keep it.", "At a charge of +2, where it isn't stable, the last carriers may be the band's own, which only so small a cell holds near the defect.", "The remaining notes are on the crystal's structure and ground state.", "In r²SCAN, a gap as narrow as this crystal's is often half the real one, or less."]}, "run_times": {"this_property": ["Our DFT code, r²SCAN single point (6 atoms, 81 k-points): 6 s on 4 vCPUs (AMD EPYC).", "Our DFT code, HSE06 single point with band energies, 2 runs (6 atoms, 196 k-points): 44 s (bands at 3 k-points) and 57 s (bands at 1 k-point) on 16 vCPUs (AMD EPYC).", "Our DFT code, r²SCAN single point with band energies (6 atoms, 196 k-points, bands at 4 k-points): 8 s on 4 vCPUs (AMD EPYC).", "Our DFT code, r²SCAN DFPT Γ-point phonons, permittivity and Born charges with their ground state (6 atoms, 405 k-points, further k-points of its own for the field's response): 66 s on 16 vCPUs (AMD EPYC).", "pydefect, finite-size charge corrections, 10 runs: 2 s each on 4 vCPUs (Intel Xeon), summing to 20 s.", "Its runs, timed or not, include those on the perfect crystal, and any on an element, but not those behind its hull of competing phases."]}}